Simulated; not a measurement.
{"formula": "MgMnInS4", "space_group": "Imma", "property": "magnetocrystalline anisotropy and orbital moments", "method": {"name": "r²SCAN with spin–orbit coupling, in the projected form, by second variation, summed by tetrahedra, without the spins' canting", "program": "dft", "known_error": "On 20 ferromagnetic metals in our tests, given their measured structures and orders, it had the measured easy direction for 16 and the anisotropy constant within a factor of two for 10, but another order can reverse its sign. r²SCAN has no unique form for spins that can tilt. On 60 random magnets with small cells, in the DFT code but with smearing, older PAW data and coarser k-meshes, the spin–orbit part in its multicollinear form, which we trust less, differed from the projected form's by a median of 21%, and had the other sign for 6."}, "notes": ["The anisotropy field is 2K/M, the magnetic hardness is √(K/μ₀M²), and the bound on the energy product is for a coercivity as large as that field.", "The anisotropy is for 0 K, and includes the dipolar energy.", "An element's sites are numbered as they come in the structure.", "The remaining notes are on the crystal's structure and ground state.", "Without a U, r²SCAN can turn an insulating sulfide or selenide with moments into a metal, as r²SCAN did GaV₄S₈ in our tests, though most such metals had no gap in HSE06 either.", "r²SCAN can give a metal moments that are too large, or that the real one lacks, and can choose the wrong order."], "values": {"anisotropy_constant_MJ_per_m3": 0.057, "anisotropy_energy_meV_per_magnetic_atom": 0.052, "easy_axis": "a", "hard_axis": "c", "direction_is_clear_of_the_k_point_error": true, "anisotropy_field_T": 0.45, "magnetic_hardness_parameter": 0.84, "bound_on_the_energy_product_kJ_per_m3": 20, "spin_magnetisation_T": 0.32}, "structure": {"cell": {"a": 7.479, "b": 7.602, "c": 10.345}, "sites": [["Mg", "4e", 0, 0.25, 0.626], ["Mn", "4c", 0.25, 0.25, 0.25], ["In", "4a", 0, 0, 0], ["S", "8h", 0, 0.026, 0.2502], ["S", "8i", 0.2386, 0.25, 0.0163]], "relaxed_in": "r²SCAN", "starting_structure": "a calculated one from the Materials Project"}, "ground_state": {"method": "r²SCAN", "program": "dft", "energy_above_hull_meV_per_atom": 52, "magnetic_order": "ferromagnetic"}, "notes_on_the_results": {"notes": ["Spin–orbit coupling is added to the collinear state by second variation. In r²SCAN the spin moments within atomic spheres are Mn 3.83, S1 −0.04, S2 −0.04 μB.", "The easiest direction is a. Spins along b cost 0.052 meV per magnetic atom more, and along c, the hardest, 0.193. The barrier between the first two is K = 0.057 MJ/m³, to within about 0.003 from the k-points and how they are summed.", "In meV per magnetic atom, the energy along b less that along a is made of +0.007 from spin–orbit coupling in second variation with smearing, +0.001 from removing the smearing and +0.045 from the dipolar fields between the atoms (without a sample's shape). Half the change in each element's spin–orbit energy is Mg +0.000, Mn +0.001, In −0.001, S +0.006. That splits what two elements cause together equally between them, and would add up to the first part if second order were exact.", "Orbital moments projected on orthogonalised (Löwdin) atomic orbitals are all under 0.002 μB.", "The dipolar part is summed over the spin density of the run without spin–orbit coupling. It leaves out each atom's field on itself, taking an atom to be all the points that lie nearest to it. With touching spheres as the atoms, it would be +0.043 meV per magnetic atom, in place of +0.045.", "In its projected form, r²SCAN sees the spin density only along the direction that is being tested, so a tilt of the spins away from that direction has no exchange field. Symmetry lets the spins cant when they lie along some of these directions. The projected form leaves out the energy of that canting, which can exceed the whole anisotropy, and reverse its sign.", "The finest k-mesh has 1,000 points. The directions' energies are summed on it by tetrahedra, which have no smearing but converge more slowly with the k-mesh. The density, the spin and orbital moments and the elements' shares have a Gaussian smearing of 0.1 eV. The PAW data and the cutoff, of 528 eV, are the defaults of the DFT code."]}, "run_times": {"this_property": ["r²SCAN single point (14 atoms, 5×5×5 k-mesh, spin-polarised): 19 s on 4 vCPUs (Intel Xeon).", "NumPy and SciPy, dipolar sum over the spin density: 9 s on 4 vCPUs (Intel Xeon).", "r²SCAN single point with force-theorem magnetic anisotropy, continued from the converged state (14 atoms, 5×5×5 k-mesh, 10×10×10 k-mesh for the non-self-consistent bands, spin-polarised): 3.5 min on 4 vCPUs (Intel Xeon).", "Together these used 16 vCPU-minutes."]}}